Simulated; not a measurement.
{"formula": "BaZn2Sn2", "space_group": "P4/nmm", "property": "surface energy and work function", "of": {"face": "(0 0 1)", "terminations": ["Ba, with Sn at 1.29 Å beneath it as cut", "Zn, with 2 Sn at 1.52 Å beneath it as cut"]}, "method": {"name": "r²SCAN on a slab", "program": "dft", "known_error": "In our r²SCAN tests, work functions were 0.2 eV too low on average and up to 0.7 (37 faces of 16 crystals), and five elements' mean surface energies within 21% of measurement; compounds' are untested."}, "notes": ["The surface stress is rough: in our test on one face of a metal, it went from 0.8 to 1.9 N/m with the mesh and the thickness.", "The cut breaks 17.6 Ba–Sn (3.76 Å), 17.6 Ba–Zn (3.65 Å) and 4.4 Zn–Sn (2.68 Å) bonds per nm², for the two new faces together.", "The slab's two sides differ, so its energy and stress are their means, and any pair of numbers is in the order of the terminations.", "The slab is bare and stoichiometric. A learned potential (PET-OMat) chose its cut and starting positions, from which r²SCAN relaxed it, with its middle held. A reconstruction may have been missed, and no other thickness was tried.", "The values leave out spin–orbit coupling."], "structure": {"origin_choice": 2, "cell": {"a": 4.765, "c": 11.27}, "sites": [["Ba", "2c", 0.25, 0.25, 0.2421], ["Zn", "2a", 0.75, 0.25, 0], ["Zn", "2c", 0.25, 0.25, 0.6346], ["Sn", "2b", 0.75, 0.25, 0.5], ["Sn", "2c", 0.25, 0.25, 0.8723]], "relaxed_in": "r²SCAN", "starting_structure": "a measured one from the Crystallography Open Database", "slab": {"atoms": 10, "thickness_A": 11.3, "surface_cell": {"a": 4.77, "b": 4.77, "gamma": 90.0}}}, "values": {"mean_surface_energy_J_per_m2": 0.77, "work_function_eV": [2.03, 3.76], "mean_tensile_surface_stress_averaged_over_directions_N_per_m": -0.5, "outer_atoms_move_out_from_slab_middle_A": [{"Ba": -0.32}, {"Zn": -0.29}]}, "ground_state": {"method": "r²SCAN", "program": "dft", "energy_above_hull_meV_per_atom": 0, "magnetic_order": "none"}, "notes_on_the_results": {"notes": ["Another cut of this face gives 0.94 J/m², as the mean of its two sides."]}, "run_times": {"this_property": ["The learned potential PET-OMat, first guess at the structure, which DFT may not use (10 atoms): 12 s on 4 vCPUs (Intel Xeon).", "The learned potential PET-OMat, screening and relaxations of candidate slabs, 3 runs (at most 112 atoms): from 28 s (1 face) to 6.2 min (13 faces) on 16 vCPUs, summing to 7.2 min.", "r²SCAN relaxation in a fixed cell, 4 runs (cell with vacuum): from 15 s (10 atoms, 64 k-points, 4 steps) to 77 s (40 atoms, 18 k-points, 6 steps) on 16 vCPUs (AMD EPYC), summing to 2.9 min.", "r²SCAN single point, 7 runs: from 14 s (10 atoms, 864 k-points) to 64 s (40 atoms, 45 k-points, cell with vacuum) on 16 vCPUs (AMD EPYC), summing to 4.5 min.", "r²SCAN single point (10 atoms, 144 k-points, cell with vacuum): 34 s on 4 vCPUs (AMD EPYC).", "Together these used 3.9 vCPU-hours.", "These runs were for 4 cuts of its faces together."]}}